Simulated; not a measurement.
{"formula": "Ba3LaTe4", "space_group": "Cmmm", "property": "surface energy and work function", "of": {"face": "(1 1 0)", "termination": "half a plane of Ba, with 2 Te at 2.08 Å beneath it as cut"}, "method": {"name": "r²SCAN+rVV10 on a slab", "program": "dft", "known_error": "In our r²SCAN tests, work functions were 0.2 eV too low on average and up to 0.7 (37 faces of 16 crystals), and five elements' mean surface energies within 21% of measurement; compounds' are untested."}, "notes": ["The surface stress is rough: in our test on one face of a metal, it went from 0.8 to 1.9 N/m with the mesh and the thickness.", "The cut leaves half of one plane on each side, and a face that ends in a whole plane can have very different values.", "The cut breaks 14.8 Ba–Te (3.43 to 3.55 Å) bonds per nm², for the two new faces together.", "The slab is bare and stoichiometric. A learned potential (PET-OMat) chose its cut and starting positions, from which r²SCAN+rVV10 relaxed it. A reconstruction may have been missed, and no other thickness was tried.", "The values leave out spin–orbit coupling."], "caution": "Some of these results are doubtful; see the notes after them.", "structure": {"cell": {"a": 9.733, "b": 13.697, "c": 4.817}, "sites": [["Ba", "2a", 0, 0, 0], ["Ba", "4f", 0.25, 0.25, 0.5], ["La", "2b", 0.5, 0, 0], ["Te", "4h", 0.2655, 0, 0.5], ["Te", "4i", 0, 0.2592, 0]], "relaxed_in": "r²SCAN+rVV10", "starting_structure": "a calculated one from the Alexandria database", "slab": {"atoms": 32, "thickness_A": 15.9, "surface_cell": {"a": 8.4, "b": 9.63, "gamma": 90.0}}}, "values": {"surface_energy_J_per_m2": 0.83, "work_function_eV": 2.29, "tensile_surface_stress_averaged_over_directions_N_per_m": 0.1, "outer_atoms_move_out_from_slab_middle_A": {"Ba": {"least": -0.38, "greatest": -0.14}}}, "ground_state": {"method": "r²SCAN+rVV10", "program": "dft", "energy_above_hull_meV_per_atom": 31, "magnetic_order": "none"}, "notes_on_the_results": {"notes": ["Those differ slightly, which adds to the error of any difference between the runs, and can by itself fail a check."]}, "run_times": {"this_property": ["The learned potential PET-OMat, first guess at the structure, which DFT may not use (8 atoms): 10 s on 4 vCPUs (AMD EPYC).", "The learned potential PET-OMat, screening and relaxations of candidate slabs, 3 runs (at most 112 atoms): from 33 s (1 face) to 2.7 min (13 faces) on 16 vCPUs (AMD EPYC), summing to 3.9 min.", "r²SCAN+rVV10 relaxation in a fixed cell, 3 runs (cell with vacuum): from 29 s (24 atoms, 16 k-points, 4 steps) to 1.7 min (32 atoms, 20 k-points, 4 steps) on 16 vCPUs (Intel Xeon), summing to 3.1 min.", "r²SCAN+rVV10 single point, 5 runs: from 19 s (8 atoms, 684 k-points) to 38 s (16 atoms, 378 k-points) on 16 vCPUs, summing to 2.6 min.", "r²SCAN+rVV10 single point (32 atoms, 42 k-points, cell with vacuum): 11 min on 16 vCPUs (Intel Xeon).", "Together these used 5.4 vCPU-hours.", "These runs were for 3 cuts of its faces together."]}}